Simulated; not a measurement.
{"formula": "SrIn2Te2Se2", "space_group": "Cccm", "property": "effective masses", "method": {"name": "r²SCAN+rVV10 without spin–orbit coupling or phonons, as the bare bands' conductivity masses, averaged over each edge's carriers at 300 K", "program": "The DFT code and BoltzTraP2 26.3.1", "known_error": "In our tests against HSE06 with spin–orbit coupling, r²SCAN's mean masses were 8% off for the electrons of 12 semiconductors and 13% off for the holes of nine, which were mostly too light."}, "notes": ["A carrier's mass is the harmonic mean over directions.", "The distance to the next band is the least at one k-point, among the states within 0.1 eV of the edge.", "Spin–orbit coupling on its heavy atoms can change the masses markedly.", "Coordinates of k are in the reciprocal axes of the conventional cell.", "The remaining notes are on the crystal's structure and ground state.", "The gap in r²SCAN+rVV10 is typically 20 to 30% too narrow, by our tests."], "structure": {"cell": {"a": 6.984, "b": 11.494, "c": 11.385}, "sites": [["Sr", "4a", 0, 0, 0.25], ["In", "8l", 0.0122, 0.263, 0], ["Te", "8l", 0.2348, 0.9342, 0], ["Se", "8k", 0.25, 0.25, 0.1774]], "relaxed_in": "r²SCAN+rVV10", "starting_structure": "a calculated one, made by putting other elements into a structure from the Materials Project or the Crystallography Open Database and relaxing it with the learned potential PET-OMat"}, "values": {"electron_mass_mₑ": 0.52, "electron_masses_by_direction_mₑ": {"along a": 0.24, "along c": 0.82, "along b": 3.0}, "electron_density_of_states_mass_mₑ": 1.2, "effective_density_of_conduction_states_at_300_K_per_cm3": 3.4e+19, "conduction_bottom_at": "near k = (0.53, 0, 0)", "distance_to_the_next_conduction_band_eV": 0.32, "hole_mass_mₑ": 0.72, "hole_masses_by_direction_mₑ": {"along b": 0.41, "along c": 1.2, "along a": 1.2}, "hole_density_of_states_mass_mₑ": 1.2, "effective_density_of_valence_states_at_300_K_per_cm3": 3.2e+19, "valence_top_at": "near k = (0, 0, 0.39)", "distance_to_the_next_valence_band_eV": 0.0}, "ground_state": {"method": "r²SCAN+rVV10", "program": "dft", "energy_above_hull_meV_per_atom": 40, "magnetic_order": "none"}, "run_times": {"this_property": ["r²SCAN+rVV10 single point with band energies, 6 runs (14 atoms, 24 k-points): from 13 s (bands at 26 k-points) to 45 s (bands at 241 k-points) on 16 vCPUs (AMD EPYC), summing to 3.1 min.", "r²SCAN+rVV10 single point with band energies (14 atoms, 24 k-points, bands at 1 k-point): 14 s on 4 vCPUs (AMD EPYC).", "BoltzTraP2, band interpolation and Boltzmann transport (14 atoms, 7 bands, 645 irreducible k-points): 14 s on 4 vCPUs (AMD EPYC).", "Together these used 51 vCPU-minutes."]}}